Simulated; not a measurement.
{"formula": "Sr2Cu4GaSi3", "space_group": "P-4m2", "property": "optical response and colour of a metal", "method": {"name": "r²SCAN", "program": "dft", "known_error": "In our tests on 21 metals, its reflectance near 633 nm missed the measured one by 4 percentage points in the median, but by 19 to 28 in copper, TiN and AuAl₂, and in an earlier test by 38 in VN."}, "notes": ["The spectrum is that of independent particles, without local fields or spin–orbit coupling. The free electrons' damping isn't calculated, but taken as 0.1 eV. The transitions between bands are smeared by 0.1 eV, and their lifetimes, which would smooth peaks and dips, are left out.", "A reflectance is a flat surface's at normal incidence, and the colour is that of its mirror reflection in daylight. They and ε are means over polarisations. The film is free-standing and has that mean ε, and the sunlight is AM1.5G. The sphere is far smaller than the wavelength, and a value for a range is a mean over photon energy.", "r²SCAN puts the filled d bands of Cu too high, so any transitions from them begin too low, in a true metal by some tenths of an eV.", "The lowest plasmon is taken as the first energy at which ε₁ rises through zero with an ε₂ under 2, or under 5 if that zero is sharp. The strongest peak of energy loss can lie far higher. Over 8 eV ε₁ often grazes zero, so the plasmon can be many eV wide, and another zero could have counted. Its energy hasn't been tested against measurement."], "structure": {"cell": {"a": 4.165, "c": 10.097}, "sites": [["Sr", "2g", 0, 0.5, 0.2452], ["Cu", "1a", 0, 0, 0], ["Cu", "1b", 0.5, 0.5, 0], ["Cu", "2g", 0, 0.5, 0.633], ["Ga", "1c", 0.5, 0.5, 0.5], ["Si", "1d", 0, 0, 0.5], ["Si", "2g", 0, 0.5, 0.8775]], "relaxed_in": "r²SCAN", "starting_structure": "a calculated one from the Alexandria database"}, "values": {"unscreened_plasma_energy_of_free_electrons_eV": 5.67, "least_unscreened_plasma_energy_over_polarisations_eV": 5.19, "polarisation_of_plasmon_and_onset": "across c", "lowest_plasmon_eV": 14.05, "interband_onset_eV": null, "reflectance_percent": {"450 nm": 35, "550 nm": 56, "633 nm": 64, "650 nm": 67}, "permittivity_at_633_nm": {"ε1": -8.2, "ε2": 10}, "interband_ε2": {"0.5 eV": 45, "0.75 eV": 29, "1 eV": 18, "1.25 eV": 19, "1.5 eV": 16, "2 eV": 9.3, "3 eV": 7.0, "5 eV": 7.7}, "plasmonic_quality_−ε1/ε2_at_633_nm": 0.81, "colour_CIELAB": {"L*": 80, "a*": -2, "b*": 20, "C*": 20}, "sunlight_absorbed_by_an_opaque_piece_percent": 36, "daylight_through_a_10_nm_film_percent": 41, "width_of_hyperbolic_range_eV": 0.0, "absorption_of_a_small_sphere_in_water_um2_per_um3": {"400 to 700 nm": 28, "700 to 1350 nm": 5.6}, "mean_interband_ε2_from_800_to_2500_nm": 24}, "ground_state": {"method": "r²SCAN", "program": "dft", "energy_above_hull_meV_per_atom": 57, "magnetic_order": "none"}, "notes_on_the_results": {"notes": ["The free electrons' plasma energy is 5.67 eV (5.9 across c and 5.2 along c). The plasmon is given for light polarised across c, where the crystal conducts best. That polarisation's ε₁ first rises through zero at 3.14 eV, but with an ε₂ of 7.7 that is too damped to count as a plasmon. The lowest zero that is sharp, or has little loss, is the plasmon at 14.05 eV.", "Up to 8 eV, the mean ε₂ of the transitions between bands has a local peak of 10 at 4.0 eV. For light polarised across c, the ε₂ of the transitions between bands is already over 1 at 0.3 eV, the lowest energy that is looked at, so no onset is given. A clear window, in which it stays under 1 just above the plasmon, is looked for only where the plasmon lies under 5 eV.", "At 633 nm, depending on the polarisation, it reflects 63% across c and 67% along c, a contrast of 4 points.", "Between 0.5 and 5 eV, a small sphere of it in water absorbs with its most prominent peak at 2.54 eV, where its cross-section for each volume is 42 μm² per μm³ and ε is −1.8 + 3.7i for the polarisation that absorbs most. By 5 eV that cross-section has risen further, to 69. The sphere's plasmon needs ε₁ near −3.5 and a small ε₂.", "From 3.71 eV to 4.62 eV, ε₁ is negative for one polarisation and positive for another, and that is the widest of several such stretches. But to count as hyperbolic it has to be larger in size than ε₂ in both, and no such range is 0.05 eV wide. Within that stretch it comes nearest at 4.19 eV, where ε is −2.1 + 9.5i across c and 2.4 + 11i along c."]}, "run_times": {"this_property": ["r²SCAN single point with independent-particle optics (10 atoms, 384 k-points, 192-point k-mesh for the optics, 125 bands, k·p interpolation between the k-points): 89 s on 4 vCPUs (AMD EPYC)."]}}